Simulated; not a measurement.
{"formula": "Tl2CaO4", "space_group": "Cmcm", "property": "lattice thermal conductivity", "of": {"temperature_K": 300}, "method": {"name": "harmonic phonons by finite displacements in r²SCAN", "program": "Our DFT code for the forces and phonopy 4.13 for the interpolation, with our own scripts for the force constants and sums", "known_error": "In our tests of r²SCAN, 11 of 136 crystals with a measured structure had an imaginary mode, and in 7 crystals whose lowest mode was at 20i to 73i cm⁻¹, VASP's lay within 9 cm⁻¹ of it."}, "notes": ["The vibrations are calculated without spin–orbit coupling, which can shift them with such heavy atoms."], "caution": "Some of these results are doubtful; see the notes after them.", "values": {"conductivity_W_per_m_K": null}, "structure": {"cell": {"a": 3.335, "b": 11.074, "c": 10.51}, "sites": [["Tl", "8f", 0, 0.3655, 0.072], ["Ca", "4c", 0, 0.1089, 0.25], ["O", "4a", 0, 0, 0], ["O", "4c", 0, 0.4619, 0.25], ["O", "8f", 0, 0.2804, 0.617]], "relaxed_in": "r²SCAN", "starting_structure": "a measured one from the Crystallography Open Database"}, "ground_state": {"method": "r²SCAN", "program": "our DFT code", "energy_above_hull_meV_per_atom": 0, "magnetic_order": "none"}, "notes_on_the_results": {"notes": ["No conductivity was calculated, since the Boltzmann equation needs every phonon to be real.", "There are imaginary modes at 2 of the 6 wavevectors that were calculated. The lowest calculated mode is 47i cm⁻¹ at Γ. It has 49% of its kinetic energy on O, 33% on Tl and 17% on Ca. O moves furthest. So the crystal would distort at 0 K, unless zero-point motion prevents it. Heat can make such a structure stable, which harmonic phonons can't show.", "The remaining notes are on the crystal's structure and ground state.", "In r²SCAN, a gap as narrow as this crystal's is often half the real one, or less."]}, "run_times": {"this_property": ["Our DFT code, r²SCAN single point, 63 runs: from 13 s (14 atoms, 256 k-points) to 36 s (28 atoms, 128 k-points) on 16 vCPUs (AMD EPYC), summing to 27 min.", "Our DFT code, r²SCAN DFPT permittivity and Born charges with their ground state (14 atoms, 192 k-points, further k-points of its own for the field's response): 92 s on 16 vCPUs (AMD EPYC).", "phonopy, phonon spectrum and thermal properties from given force constants (14 atoms): 4 s on 4 vCPUs (AMD EPYC).", "phonopy, phonon density of states from given force constants (14 atoms): 3 s on 4 vCPUs (AMD EPYC).", "Together these used 7.6 vCPU-hours."]}}